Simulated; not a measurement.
{"formula": "NaSnSbTe3", "space_group": "P3m1", "property": "spin–orbit splittings at the band edges", "method": {"name": "r²SCAN with spin–orbit coupling", "program": "dft", "known_error": "In our tests on 11 semiconductors with no atom heavier than tellurium, r²SCAN's split-off energies were typically 5% under the measured ones (in Carrier and Wei, arXiv:cond-mat/0403409), while its gaps are usually too narrow, and its spin splittings have had only one test against measurement (Sakano et al., arXiv:1205.3005)."}, "notes": ["The bands, and so the gap, were made self-consistent with spin–orbit coupling, with no atom moved.", "Coordinates of k are in the reciprocal axes of the conventional cell.", "The remaining notes are on the crystal's structure and ground state.", "The ground state's two gaps alone don't show whether spin–orbit coupling has inverted the bands.", "Without spin–orbit coupling, a narrow gap in r²SCAN+rVV10 of a compound of Sb, Te, Hg or Tl can be too wide as well as too narrow.", "With spin–orbit coupling a gap in r²SCAN+rVV10 is usually too narrow, unless the bands are inverted, so it needn't be nearer the real one than the gap without."], "caution": "Some of these results are doubtful; see the notes after them.", "structure": {"cell": {"a": 4.401, "c": 11.261}, "sites": [["Na", "1a", 0, 0, 0], ["Sn", "1b", "1/3", "2/3", 0.3245], ["Sb", "1c", "2/3", "1/3", 0.6669], ["Te", "1a", 0, 0, 0.5115], ["Te", "1b", "1/3", "2/3", 0.8232], ["Te", "1c", "2/3", "1/3", 0.1755]], "relaxed_in": "r²SCAN+rVV10", "starting_structure": "a calculated one, made by putting other elements into a structure from the Materials Project or the Crystallography Open Database and relaxing it with the learned potential PET-OMat"}, "values": {"r²SCAN_gap_without_the_coupling_eV": 0.6, "r²SCAN_gap_with_the_coupling_eV": 0.35, "valence_top_at": "near k = (0.01, 0.01, 0)", "conduction_bottom_at": "near k = (0.01, 0, 0.01)", "valence_spin_splitting_meV": 32, "valence_spin_splitting_coefficient_α_eV_Å": 0.39, "conduction_spin_splitting_meV": 12, "conduction_spin_splitting_coefficient_α_eV_Å": 0.54}, "ground_state": {"method": "r²SCAN+rVV10", "program": "dft", "energy_above_hull_meV_per_atom": 0, "magnetic_order": "none"}, "notes_on_the_results": {"notes": ["In so narrow a gap the coupling may have inverted the bands, which this calculation doesn't check.", "Without the coupling, the conduction edge at Γ has three levels within 418 meV. With it, the second pair of levels there lies 562 meV higher than the first, and the third 864 meV higher. The closest fit to one threefold level has a split-off energy of 617 meV. That doesn't count as a value, since levels so far apart may be unrelated, and fit by chance.", "Without the coupling, the valence edge isn't a threefold level that lies clear of the other bands, so it gets no split-off energy.", "Spins at the valence edge: the band's two branches lie 32 meV apart. The edge lies 0.040 Å⁻¹ from Γ, where time reversal makes them meet, and 5.1 meV higher than the band there. Near Γ they part by 2αk, with a linear coefficient α of 0.39 eV Å across [0 0 1] and next to nothing along it. The spins circle round the point at right angles to k, in Rashba's pattern. Their component along any one axis makes up at most 50% of their squared length, with each direction of k weighted by its splitting squared. Rashba's pattern makes up 100% of the spins' squared length, with the same weights.", "Spins at the conduction edge: the band's two branches lie 12 meV apart. The edge lies 0.012 Å⁻¹ from Γ, where time reversal makes them meet, and 1.1 meV lower than the band there. Near Γ they part by 2αk, with a linear coefficient α of 0.54 eV Å across [0 0 1] and next to nothing along it. The spins circle round the point at right angles to k, in Rashba's pattern. Their component along any one axis makes up at most 50% of their squared length, with each direction of k weighted by its splitting squared. Rashba's pattern makes up 100% of the spins' squared length, with the same weights."]}, "run_times": {"this_property": ["r²SCAN single point, 2 runs (6 atoms): 6 s (50 k-points) and 8 s (243 k-points) on 4 vCPUs.", "r²SCAN single point with band energies, 3 runs (6 atoms, 144 k-points): from 8 s (bands at 69 k-points) to 17 s (bands at 15 k-points) on 4 vCPUs, summing to 38 s.", "r²SCAN+SOC single point with band energies (6 atoms, 72 k-points, with a search for the band edges over many further k-points): 17 s on 16 vCPUs (Intel Xeon).", "Together these used 8.0 vCPU-minutes."]}}